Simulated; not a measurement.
{"formula": "BiAmV2O8", "space_group": "I-4m2", "property": "effective masses", "method": {"name": "r²SCAN without spin–orbit coupling or phonons, as the bare bands' conductivity masses, averaged over each edge's carriers at 300 K", "program": "The DFT code and BoltzTraP2 26.3.1"}, "notes": ["A carrier's mass is the harmonic mean over directions.", "The distance to the next band is the least at one k-point, among the states within 0.1 eV of the edge.", "The masses are averaged over magnetic domains.", "The moments are held in their order, which a real crystal may have lost at 300 K. Another order, even of nearly the same energy, can halve or double a heavy mass.", "Values are capped at 50 mₑ. A heavier mass is only rough, and the interpolation's noise can make it far too light.", "In reality an actinide's 5f bands are much changed by spin–orbit coupling and by correlation, which are left out, so the figures for any edge that is made of them are only a rough guide.", "The remaining notes are on the crystal's structure and ground state.", "Nearly all the compounds of Am from which the hull is built are copies of like elements' compounds, so a missing competing phase is likelier than usual.", "A partly filled 5f shell has several states in r²SCAN, and a calculation can end in one that is up to 0.1 eV per atom above the lowest, with another gap and another ranking of the magnetic orders. In our tests against measurement, r²SCAN bound trivalent americium too weakly, by about 0.8 eV for each Am atom, and tetravalent by 0.4. So it can make americium divalent where it really isn't.", "The ground state's moments on americium are the spins alone, without the orbital moments that spin–orbit coupling brings. In trivalent americium, the usual kind, the orbital moment cancels the spin, so americium may really have no moment.", "r²SCAN puts the filled 5f levels of americium too high and the empty ones too low, so the real gap may be much wider than r²SCAN's, as it was by 1.5 to 2 eV in our tests of three dioxides.", "The ground state's two gaps alone don't show whether spin–orbit coupling has inverted the bands.", "With spin–orbit coupling a gap in r²SCAN is usually too narrow, unless the bands are inverted, so it needn't be nearer the real one than the gap without.", "r²SCAN can choose the wrong magnetic order, or give one to a crystal that really has none."], "caution": "Some of these results are doubtful; see the notes after them.", "values": {"electron_mass_mₑ": "over 50", "electron_masses_by_direction_mₑ": {"in the ab plane": "over 50", "along c": 25}, "electron_density_of_states_mass_mₑ": 24, "effective_density_of_conduction_states_at_300_K_per_cm3": 2.9e+21, "distance_to_the_next_conduction_band_of_its_spin_eV": 0.83, "hole_mass_mₑ": 16, "hole_masses_by_direction_mₑ": {"in the ab plane": 26, "along c": 8.8}, "hole_density_of_states_mass_mₑ": 9.4, "effective_density_of_valence_states_at_300_K_per_cm3": 7.2e+20, "distance_to_the_next_valence_band_of_its_spin_eV": 0.07}, "structure": {"cell": {"a": 7.306, "c": 6.426}, "sites": [["Bi", "2a", 0, 0, 0], ["Am", "2c", 0, 0.5, 0.25], ["V", "2b", 0, 0, 0.5], ["V", "2d", 0, 0.5, 0.75], ["O", "8i", 0.1809, 0, 0.6702], ["O", "8i", 0.3196, 0, 0.0801]], "relaxed_in": "r²SCAN", "starting_structure": "a guess, made by putting other elements into another crystal's structure, with its cell estimated from like compounds, by learned potentials and a fit to DFT's volumes"}, "ground_state": {"method": "r²SCAN", "program": "dft", "energy_above_hull_meV_per_atom": 1, "magnetic_order": "antiferromagnetic"}, "notes_on_the_results": {"notes": ["Electrons: 400 mₑ in the ab plane and 25.1 along c, with a harmonic mean of 67. Their density-of-states mass, with all bands and valleys, is 24.0 mₑ. At the edge's own wavevector, the next band of its spin lies 1.03 eV higher. Among the states within 0.1 eV of the edge, that vertical distance falls to about 0.83 eV.", "The gap of these bands, 0.65 eV, is well under HSE06's, 3.25, so their edges may be other states than the real ones, or have other shapes.", "The magnetic cell is twice as large as the crystal's primitive cell. That folds the bands, so the next band can be the same one, brought from another wavevector."], "on_the_method": {"known_error": "We have no test on magnets or on bands as narrow as its electrons' and holes', whose masses depend strongly on the functional, and whose real carriers often hop as small polarons."}}, "run_times": {"this_property": ["r²SCAN single point with band energies, 4 runs (24 atoms, 108 k-points, spin-polarised): from 96 s (bands at 32 k-points) to 6.1 min (bands at 320 k-points) on 16 vCPUs, summing to 13 min.", "BoltzTraP2, band interpolation and Boltzmann transport (24 atoms, 8 bands, 60 irreducible k-points): 3 s on 4 vCPUs (AMD EPYC).", "Together these used 3.6 vCPU-hours."]}}